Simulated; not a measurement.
{"formula": "Al4Sb3As", "space_group": "P-43m", "property": "a dopant's or impurity's charge states, levels and formation energy", "of": {"defect": "interstitial P"}, "series": ["Guests between the atoms in Al4Sb3As (P-43m)", "P between the atoms in different crystals"], "results": {"r²SCAN+rVV10": {"method": {"name": "r²SCAN+rVV10 supercell at one k-point, searched from several starting structures in PBEsol, corrected for its size, and set against HSE06's band edges, with the energies of the states that are stable or nearly so from a larger supercell of 96 atoms at four k-points", "program": "VASP 6.6.1 for the supercells and the alignment of the band edges, and our DFT code for the host's permittivities, gap in HSE06 and competing phases, with our own scripts for the search, the relaxations and the size correction", "known_error": "As it's run here, against 10 measured levels of interstitials (all in Si or Ge), this method was 0.08 eV off on average, or 7% of the gap (18% at worst), where guessing mid-gap is 27% off. Any that it didn't find in the gap (2) count as at its edge. That passed our mark. The tests of the method as it's run here weren't blind: the calculation, and our rules for which values count, were refined after results on those cases had been seen, though nothing was fitted to them. Formation energies were checked only for 8 interstitial 3d metals in Si, and were 0.43 eV (16%) from measured ones on average, and mostly too low.", "formation_energies": "They are VASP's, all shifted by under 0.01 eV, which is our DFT code's difference from it on single points at a charge of −1, each with its own elements. That is because VASP's PAW files here are lighter."}, "values": {"host_band_gap_in_HSE06_eV": 1.42, "stable_charges": [3, 1, -1], "further_charges_may_be_stable": true, "transition_levels": [{"charges": "+3/+1", "above_valence_band_eV": 0.29, "below_conduction_band_eV": 1.13}, {"charges": "+1/-1", "above_valence_band_eV": 0.61, "below_conduction_band_eV": 0.81}], "formation_energy_with_fermi_level_at_valence_band_top_eV": {"+3": 2.02, "+2": 2.46, "+1": 2.61, "0": 3.26, "-1": 3.84}, "formation_energy_with_fermi_level_in_mid_gap_eV": 3.13, "growth_for_these_energies": {"favours_the_defect": "most", "chemical_potentials_from_elements_at_0_K_eV": {"P": -0.98}, "in_equilibrium_with": ["the phases into which the crystal would decompose, in its place", "elemental Sb", "solid AlSb from the Materials Project", "solid AlP from the Materials Project"]}, "capture_of_a_carrier": {"check_of_the_relaxation_energy": {"method": "r²SCAN+rVV10 in VASP, on its own structures, corrected for each cell's size", "in_the_first_supercell_at_one_k_point_eV": 0.79, "in_96_atoms_with_four_k_points_eV": 0.7, "note": "If the defect's level is nearly degenerate, those four can hide a real Jahn–Teller distortion, and that cell's value may itself be too low."}, "charge_before": 1, "captures": "electron", "zero_phonon_line_eV": 0.77, "relaxation_energy_eV": 0.79, "mean_phonon_energy_meV": null, "huang_rhys_factor": null, "classical_barrier_to_nonradiative_capture_eV": null, "emission_peak_if_radiative_eV": null, "emission_width_at_300_K_eV": null}}, "bader_charges": {"method": "Bader's partition of r²SCAN+rVV10's density in our DFT code, on VASP's structures and spins, in units of e. They are usually much smaller than formal charges.", "by_the_cell's_charge": {"+3": {"guest": -2.03, "nearest_neighbours": [{"element": "Al", "count": 4, "mean_charge": 1.94, "in_the_perfect_crystal": 1.91}]}, "+1": {"guest": -1.24, "nearest_neighbours": [{"element": "Al", "count": 1, "mean_charge": 1.93, "in_the_perfect_crystal": 1.91}, {"element": "Sb", "count": 2, "mean_charge": -1.07, "in_the_perfect_crystal": -1.87}]}, "−1": {"guest": -1.62, "nearest_neighbours": [{"element": "Al", "count": 3, "mean_charge": 1.98, "in_the_perfect_crystal": 1.91}, {"element": "As", "count": 1, "mean_charge": -1.3, "in_the_perfect_crystal": -2.03}]}}}, "second_code": {"method": "Our DFT code repeated the stable states in r²SCAN+rVV10 as single points on VASP's structures and spins, with its own PAW files and its own energies of the elements. It then searched each for a lower electronic state, with the spin free and the atoms held. The structures, the band edges, any change in a larger supercell and any hydrogen-like estimate are taken from the first calculation, so those aren't checked.", "levels_above_valence_band": {"(+3/+1)": {"VASP_eV": 0.29, "dft_eV": 0.27, "difference_as_percent_of_the_gap": -2.0}, "(+1/−1)": {"VASP_eV": 0.61, "dft_eV": 0.62, "difference_as_percent_of_the_gap": 0.8}}, "formation_energy_from_the_elements_in_mid_gap": {"VASP_eV": 2.15, "dft_eV": 2.15, "difference_as_percent": 0.0}, "search_by_charge": {"+3": "It found no state more than 0.05 eV lower.", "+1": "It found no state more than 0.05 eV lower.", "−1": "It found no state more than 0.05 eV lower."}}, "g0w0": {"method": "Our DFT code ran G₀W₀ from r²SCAN, without spin–orbit coupling, on the host's own cell, with a k-mesh of 4×4×4, and on the defect's closed shells, with the supercell's 48 sites and one k-point. A closed shell's quasiparticle gives the level with the atoms held, and our own code corrects that for the cell's size, taking its charge as a point. VASP's energy of the relaxation that follows is added where an electron leaves, and subtracted where one arrives. A level that takes several electrons at once is the mean of its steps. These levels weren't converged in the cell's size or checked against measurements, and a d or f level can depend strongly on the functional from which G₀W₀ starts.", "host's_gap_eV": 1.66, "levels": {"(+3/+1)": {"r²SCAN+rVV10's_level_as_percent_of_HSE06's_gap": 21, "G₀W₀'s_level_above_its_valence_band_eV": 0.18, "as_percent_of_its_gap": 11, "steps": [{"from_charge": 3, "to_charge": 2, "G₀W₀'s_level_with_the_atoms_held_eV": 0.84, "r²SCAN+rVV10's_relaxation_energy_eV": 0.24, "change_in_a_larger_supercell_eV": -0.23}, {"from_charge": 1, "to_charge": 2, "G₀W₀'s_level_with_the_atoms_held_eV": -0.71, "r²SCAN+rVV10's_relaxation_energy_eV": 0.72, "doubt": "Relaxed from its copy nearest the initial structure, the final state lies 0.06 eV lower in this supercell, so the relaxation energy is unsure by at least that difference. The guest has a host atom's site at a charge of +2 but not at +1, so this relaxation energy includes that rearrangement.", "change_in_a_larger_supercell_eV": -0.02}]}, "(+1/−1)": {"r²SCAN+rVV10's_level_as_percent_of_HSE06's_gap": 43, "G₀W₀'s_level_above_its_valence_band_eV": 0.69, "as_percent_of_its_gap": 41, "steps": [{"from_charge": 1, "to_charge": 0, "G₀W₀'s_level_with_the_atoms_held_eV": 1.55, "r²SCAN+rVV10's_relaxation_energy_eV": 0.79, "change_in_a_larger_supercell_eV": 0.02}, {"from_charge": -1, "to_charge": 0, "G₀W₀'s_level_with_the_atoms_held_eV": 0.47, "r²SCAN+rVV10's_relaxation_energy_eV": 0.13, "change_in_a_larger_supercell_eV": 0.01}]}}}}, "HSE06": {"method": {"name": "HSE06 supercell at one k-point, with the atoms relaxed from where r²SCAN+rVV10 left them after a search in PBEsol, and corrected for its size, with r²SCAN+rVV10's changes of energy in a larger supercell of 96 atoms at four k-points", "program": "Our DFT code, after the semilocal runs in VASP 6.6.1, with our own scripts for the search, the relaxations and the size correction", "known_error": "As it's run here, against 9 measured levels of interstitials (all in Si or Ge), this method was 0.13 eV off on average, or 12% of the gap (28% at worst), where guessing mid-gap is 26% off. Any that it didn't find in the gap (2) count as at its edge. That missed our pass mark, since it lacked over a fifth of the levels. It gave no value for 1 more. The tests of the method as it's run here weren't blind: the calculation, and our rules for which values count, were refined after results on those cases had been seen, though nothing was fitted to them."}, "values": {"host_band_gap_eV": 1.42, "stable_charges": [3, 1, -1], "further_charges_may_be_stable": true, "transition_levels": [{"charges": "+3/+1", "above_valence_band_eV": 0.18, "below_conduction_band_eV": 1.24}, {"charges": "+1/-1", "above_valence_band_eV": 0.59, "below_conduction_band_eV": 0.84}]}}, "DD-RSH-CAM": {"method": {"name": "DD-RSH-CAM supercell at one k-point, with the atoms relaxed from where r²SCAN+rVV10 left them after a search in PBEsol, and corrected for its size, with r²SCAN+rVV10's changes of energy in a larger supercell of 96 atoms at four k-points", "program": "Our DFT code, after the semilocal runs in VASP 6.6.1, with our own scripts for the search, the relaxations and the size correction", "known_error": "As it's run here, against 9 measured levels of interstitials (all in Si or Ge), this method was 0.23 eV off on average, or 20% of the gap (54% at worst), and mostly too high, where guessing mid-gap is 26% off. Any that it didn't find in the gap (2) count as at its edge. That missed our pass mark, since it lacked over a fifth of the levels. It gave no value for 1 more. The tests of the method as it's run here weren't blind: the calculation, and our rules for which values count, were refined after results on those cases had been seen, though nothing was fitted to them."}, "values": {"host_band_gap_eV": 1.47, "stable_charges": [3, 1, -1], "further_charges_may_be_stable": true, "transition_levels": [{"charges": "+3/+1", "above_valence_band_eV": 0.26, "below_conduction_band_eV": 1.21}, {"charges": "+1/-1", "above_valence_band_eV": 0.63, "below_conduction_band_eV": 0.85}]}}}, "agreement": "The functionals r²SCAN+rVV10, HSE06 and DD-RSH-CAM agree that this defect can turn positive (a donor level) or negative (an acceptor level), and that it is stable at a charge of +3, +1 and −1. A level counts here however deep it is, and needn't dope the crystal. Further charges may be stable in each. Of the levels that can be compared, (+3/+1) differs most: r²SCAN+rVV10, HSE06 and DD-RSH-CAM put it 20%, 13% and 18% of the way up their gaps, and differ by 7% of the gap. These results aren't independent: the hybrids start from r²SCAN+rVV10's structures and spins, or from each other's, and try no other charge, and r²SCAN+rVV10 takes HSE06's band edges.", "formation_energy_from_the_elements_in_mid_gap": {"about": "The guest comes from its element at 0 K, and any atom that it replaces returns to its own, so no compound limits their chemical potentials. The Fermi level is in the middle of HSE06's gap, and each method has its own lowest charge there. The elements have r²SCAN's structures and magnetic orders in each method, but for weak moments and moves worth under 0.05 eV, and any change that r²SCAN found in a larger supercell is added in each. Unless it's noted otherwise, the r²SCAN and rev-vdW-DF2 values are VASP's, shifted by our DFT code's difference from it on single points in r²SCAN. The HSE06 value comes from the same code and supercells as its levels, with no dispersion forces. The rev-vdW-DF2 value comes from single points in VASP on r²SCAN's structures and spins, at each charge within 0.5 eV of the lowest in r²SCAN. HSE06's and rev-vdW-DF2's formation energies haven't been checked against measurements.", "r²SCAN+rVV10": {"program": "VASP, shifted towards our DFT code", "charge": -1, "energy_eV": 2.15}, "HSE06": {"program": "our DFT code", "charge": -1, "energy_eV": 2.16, "by_charge_with_fermi_level_at_valence_band_top_eV": {"+3": 1.33, "+1": 1.7, "−1": 2.87}}, "rev-vdW-DF2": {"program": "VASP, shifted towards our DFT code", "charge": -1, "energy_eV": 2.04}, "agreement": {"on_the_sign": "they agree", "spread_eV": 0.12, "spread_as_percent_of_the_mean_size": 6}}, "explaining_quantities": {"about": "These are for the first supercell, and the charges that came out stable, except those whose energy is only an estimate. Each functional relaxes from the last one's structure, and stops once it's predicted to gain under 8 meV more (16 in r²SCAN, after its first step), so distances may be a few hundredths of an Å off its own minimum, or still the last one's. One k-point can split bonds that should be equal, by as much as 6% for a soft centre in a narrow gap, and so a splitting of that size doesn't show a real distortion. A guest's move off its site may be false too. Orbitals are Kohn–Sham ones at the supercell's one k-point, which misses the band edges, and count from that functional's own valence-band top with no correction for the cell's charge, so they aren't transition levels. The nearest atoms needn't all be bonded.", "host_band_edges_on_r²SCAN+rVV10's_structure_with_the_mean_potentials_aligned": {"r²SCAN+rVV10": {"valence_band_top_eV": 0.0, "conduction_band_bottom_eV": 1.13}, "HSE06": {"valence_band_top_eV": -0.26, "conduction_band_bottom_eV": 1.17}}, "host_static_permittivity_in_r²SCAN_principal_values": [11.3, 11.3, 11.3], "r²SCAN+rVV10": {"moments_and_shares": "within VASP's atomic spheres", "by_charge": {"+3": {"no_atom_moved_in_this_functional": true, "nearest_atoms_Å": {"Al": [2.43, 2.45, 2.48, 2.5]}, "largest_move_of_a_host_atom_Å": 3.17, "the_cell's_moment_μB": 0, "highest_filled_orbital": {"eV": -0.47, "percent_on_the_guest": 1}, "lowest_empty_orbital": {"eV": 1.11, "percent_on_the_guest": 7}}, "+1": {"nearest_atoms_Å": {"Al": [2.26, 2.8, 2.82], "Sb": [2.54, 2.56]}, "largest_move_of_a_host_atom_Å": 0.59, "the_cell's_moment_μB": 0, "highest_filled_orbital": {"eV": -0.49, "percent_on_the_guest": 12}, "lowest_empty_orbital": {"eV": 1.25, "percent_on_the_guest": 23}}, "-1": {"nearest_atoms_Å": {"Al": [2.31, 2.43, 2.44], "As": [2.38]}, "largest_move_of_a_host_atom_Å": 1.29, "the_cell's_moment_μB": 0, "highest_filled_orbital": {"eV": 0.12, "percent_on_the_guest": 19}, "lowest_empty_orbital": {"eV": 1.63, "percent_on_the_guest": 1}}}}, "HSE06": {"moments_and_shares": "Hirshfeld's and Voronoi's, in our DFT code", "by_charge": {"+3": {"nearest_atoms_Å": {"Al": [2.44, 2.45, 2.48, 2.5]}, "largest_move_of_a_host_atom_Å": 3.18, "the_cell's_moment_μB": 0, "highest_filled_orbital": {"eV": -0.51, "percent_on_the_guest": 1}, "lowest_empty_orbital": {"eV": 1.45, "percent_on_the_guest": 7}}, "+1": {"nearest_atoms_Å": {"Al": [2.26, 2.83], "Sb": [2.53, 2.55]}, "largest_move_of_a_host_atom_Å": 0.61, "the_cell's_moment_μB": 0, "highest_filled_orbital": {"eV": -0.51, "percent_on_the_guest": 10}, "lowest_empty_orbital": {"eV": 1.67, "percent_on_the_guest": 17}}, "-1": {"nearest_atoms_Å": {"Al": [2.31, 2.44, 2.44], "As": [2.36]}, "largest_move_of_a_host_atom_Å": 1.29, "the_cell's_moment_μB": 0, "highest_filled_orbital": {"eV": 0.13, "percent_on_the_guest": 16}, "lowest_empty_orbital": {"eV": 1.97, "percent_on_the_guest": 1}}}}, "DD-RSH-CAM": {"moments_and_shares": "Hirshfeld's and Voronoi's, in our DFT code", "by_charge": {"+3": {"nearest_atoms_Å": {"Al": [2.44, 2.45, 2.48, 2.5]}, "largest_move_of_a_host_atom_Å": 3.17, "the_cell's_moment_μB": 0, "highest_filled_orbital": {"eV": -0.5, "percent_on_the_guest": 1}, "lowest_empty_orbital": {"eV": 1.54, "percent_on_the_guest": 7}}, "+1": {"nearest_atoms_Å": {"Al": [2.26, 2.82], "Sb": [2.53, 2.55]}, "largest_move_of_a_host_atom_Å": 0.6, "the_cell's_moment_μB": 0, "highest_filled_orbital": {"eV": -0.52, "percent_on_the_guest": 9}, "lowest_empty_orbital": {"eV": 1.74, "percent_on_the_guest": 17}}, "-1": {"nearest_atoms_Å": {"Al": [2.31, 2.44, 2.44], "As": [2.36]}, "largest_move_of_a_host_atom_Å": 1.29, "the_cell's_moment_μB": 0, "highest_filled_orbital": {"eV": 0.11, "percent_on_the_guest": 16}, "lowest_empty_orbital": {"eV": 2.01, "percent_on_the_guest": 1}}}}}, "structure": {"host": {"relaxed_in": "r²SCAN+rVV10", "relaxed_by": "our DFT code", "cell": {"a": 6.035}, "sites": [["Al", "4e", 0.2401, 0.2401, 0.2401], ["Sb", "3c", 0, 0.5, 0.5], ["As", "1a", 0, 0, 0]], "starting_structure": "an ordered model of a disordered alloy, made by putting other elements into a structure from the Materials Project or the Crystallography Open Database and relaxing it with the learned potential PET-OMat"}, "defect_in_r²SCAN+rVV10": {"supercell_vectors_Å": [[-6.035, -6.035, 6.035], [-6.035, 6.035, 6.035], [-6.035, 0.0, -12.07]], "the_16_nearest_atoms_from_the_guest_by_charge_Å": {"+3": [["Al", 1.41, -1.4, -1.4], ["Al", 1.38, 1.44, 1.41], ["Al", -1.15, 1.53, -1.57], ["Al", -1.15, -1.58, 1.56], ["Sb", -3.12, -0.01, 0.0], ["As", -0.01, -2.85, -2.88], ["Sb", 3.0, -0.04, 2.9], ["As", 0.1, 2.97, 2.93], ["Sb", -2.93, 3.02, -0.04], ["Sb", -2.92, 0.01, 3.04], ["Sb", 3.03, 2.93, -0.06], ["Sb", -2.94, -3.04, -0.02], ["Sb", -2.94, 0.03, -3.06], ["Sb", 3.01, -3.02, -0.04], ["Sb", 3.03, -0.02, -3.02], ["As", 0.13, 3.02, -3.05]], "+1": [["Al", -0.42, 2.19, 0.41], ["Sb", 0.89, -0.11, 2.38], ["Sb", -2.39, -0.12, -0.91], ["Al", 2.26, -1.56, 0.56], ["Al", -0.56, -1.55, -2.28], ["As", 0.91, -3.07, -0.92], ["Al", 2.28, 1.68, -2.31], ["As", 1.03, 3.45, -1.03], ["Sb", 3.8, 0.1, -0.83], ["Sb", 0.8, 0.1, -3.84], ["Sb", -2.14, -2.97, 2.14], ["Al", -0.66, -1.64, 3.86], ["Al", -3.87, -1.64, 0.65], ["Sb", -2.16, 3.12, 2.14], ["Al", -0.57, -4.41, 0.56], ["Al", 2.25, 1.79, 3.74]], "-1": [["Al", 0.84, 1.97, 0.86], ["As", -1.68, 0.04, -1.68], ["Al", -2.11, -1.06, 0.59], ["Al", 0.58, -1.06, -2.11], ["Sb", 2.33, 0.4, 2.35], ["Sb", 2.25, -2.73, -0.83], ["Sb", -0.82, -2.73, 2.26], ["Al", 3.74, -1.1, 0.66], ["Al", 0.67, -1.12, 3.77], ["Al", -2.51, 2.11, -2.5], ["Sb", 2.26, 3.43, -0.81], ["Sb", -0.82, 3.43, 2.26], ["Sb", 2.17, 0.35, -3.71], ["Al", 0.65, -4.23, 0.66], ["Sb", -3.77, 0.34, 2.13], ["Al", -2.24, 1.76, 3.75]]}}}, "notes": {"on all the methods": ["Charges from +3 to −3 were calculated, in a supercell of 48 atoms whose images lie 10.5 Å apart. There, at one mean-value k-point, away from Γ, VASP relaxed 186 defect structures with PBEsol, and then, with r²SCAN+rVV10, the best at each charge that the defect held. A relaxation stops, often at its first step in the second functional, once it is predicted to gain under 4 meV more in the first or 8 meV in the second (16 after its first step), and that gain is counted. One that runs out of steps may have up to 50 meV left. The size correction (after Kumagai and Oba) uses a static permittivity of 11.3. Of the structures in PBEsol, 120 began from random places, at charges of +3, +2, +1, 0 and −1, and one of these came to no usable end. An earlier best structure at each such charge was also relaxed further in PBEsol, towards a tolerance of 0.2 meV. Where PBEsol left other forms near the best there, the lowest few were relaxed in r²SCAN+rVV10 too. Last, eleven in PBEsol began from the best structure of a nearby charge. That stage found no clearly lower state that is counted.", "Only its likeliest places and some random ones were calculated, so a lower one may have been missed.", "A guest that takes a host atom's site, and leaves that atom between the others, can count as this defect too, but the search often misses such forms. The values aren't compared with those of the two as separate defects, which may cost less.", "At a charge of +3 it has in effect taken one Sb's site in the first supercell, so the atom without a site is the host's.", "Only the nearest neighbours are listed, so longer bonds may be left out.", "Every value leaves out spin–orbit coupling, which in r²SCAN+rVV10 narrows the host's gap by 0.18 eV (16%).", "The host was relaxed with its symmetry kept. On a coarser k-mesh that both codes took, VASP's gap with the supercell's PAW files differs from our DFT code's in HSE06 by +0.018 eV (+1.3%), and in DD-RSH-CAM by +0.088 eV (+6.0%). The conduction-band bottom is set by our DFT code's gap, so depths below it from VASP's cells would change by as much against VASP's own.", "DD-RSH-CAM's share of exact exchange comes from the electronic permittivity in r²SCAN, and wasn't made self-consistent. Fitted to the screening in the random-phase approximation on r²SCAN's bands, its inverse range is 1.16 Å⁻¹.", "The search can still miss a lower structure. In 91 settled defects of a random sample, twelve further random starting structures at each charge that they held lowered the least energy at some Fermi level by over 0.1 eV in 11, in r²SCAN's first supercell. The median of those falls was 0.4 eV (17% of the gap), and the largest 1.9 eV. Counting unstable charges too, 27 of 424 states fell by over 0.1 eV. This record's search had one more round than was tested there, and how often that still misses a structure wasn't measured.", "To scale any error here, 0.1 eV is 7% of this crystal's gap in HSE06. The tests and other runs of ours that the methods' notes cite mostly used earlier builds of the programs."], "on r²SCAN+rVV10": ["Aligned by the mean electrostatic potential, HSE06's valence-band top lies 0.26 eV below r²SCAN+rVV10's, and its conduction-band bottom 0.04 eV above r²SCAN+rVV10's, whose gap is 1.13 eV with the supercell's settings. Unless it is said below, a deep level stays put while those edges move, so its depth changes by that edge's shift.", "With r²SCAN+rVV10, VASP also relaxed the states that are stable or nearly so in a larger supercell, of 96 atoms whose images lie 14.8 Å apart, and corrected them likewise. That changed their energies by +0.25 eV at +3, +0.02 eV at +2, 0.00 eV at +1, +0.02 eV at 0, −0.02 eV at 0 with the hole trapped and +0.03 eV at −1. In that cell they and the perfect crystal were last relaxed with four k-points in place of one, which by itself changed their energies by up to 0.16 eV, except that a state with a trapped or a widely spread carrier kept one, and takes that change from a state without it. The results include those changes, while the structures and the relaxation that follows a capture are the first cell's. Any other charge takes the change of the nearest one that was repeated without a trapped carrier. Counting from the valence-band top, the first cell alone gave (+3/+1) at 0.42 eV; (+1/−1) at 0.60 eV. A still larger cell might move (+3/+1) by up to as much again, either way.", "The level (+3/+1) takes more than one electron at once (negative U), and there the charge +2 lies 0.14 eV higher. The level (+1/−1) takes more than one electron at once, but there the charge 0 lies 0.04 eV higher, so near that a negative U isn't shown.", "At a charge of −1, it has 3 Al at 2.31 to 2.44 Å and 1 As at 2.38 Å, and one As atom has moved 1.3 Å away from it. At a charge of +1, it has 1 Al at 2.26 Å and 2 Sb at 2.55 Å. At a charge of +3, it has 4 Al at 2.43 to 2.50 Å, and one Sb atom has moved 3.2 Å away from it, and two Sb have formed a bond of 2.94 Å.", "These energies put the crystal 26 meV per atom above its competing phases of other formulas, which is within the functional's error, so it is taken as level with them, which narrows the chemical potentials' range or fixes them. From its element at 0 K, whatever else that would form, it costs 0.98 eV less.", "At a charge of +1 the defect can capture an electron from the conduction-band bottom, which frees 0.77 eV. The atoms then rearrange, by 18.4 amu^½ Å in mass-weighted distance, and give 0.79 eV to phonons, which is more than that, so it gives off no light. Of that relaxation, 0.02 eV is the correction for the cell's size, mostly for the ions' polarisation beyond it. The motion and its forces are only those within the cell. An atom moves by 1.5 Å or more, even to the nearest copy of the final structure. Any error in HSE06's gap passes into these energies. So this capture's relaxation probably includes a step from one well to another, which one pair of parabolas doesn't describe, and no phonon energy, Huang–Rhys factor, barrier or width is given. This capture is at the level (+1/0), 0.65 eV above the valence-band top and 0.77 eV below the conduction-band bottom. That isn't among the levels above, since the state at a charge of 0 misses being stable by 0.04 eV where it comes nearest. In that state, with one unpaired electron and 56% of the atoms' spin on one As and one P, it has 1 As at 2.30 Å and 3 Al at 2.35 to 2.49 Å, and one As atom has moved 1.3 Å away from it. With the atoms held, the captured electron's level lies near its band as the supercell's own run has that, which needn't be at the edge from which these energies count. So it may be mixed with that band's states, which would weaken the forces, and the phonons' energy, the Huang–Rhys factor and any emission's width aren't settled. In our tests of an earlier version of this method in GaN, emission peaks were 0.15 to 0.9 eV too low, or 4 to 26% of its gap.", "That near the valence-band top, and at so high a charge, (+3/+1) may not lie in the gap at all, given the error of the correction for the cell's size. The search stops at a charge of +3, though the defect may have more electrons to lose. So a level may be missing, and the formation energy too high where the Fermi level is low.", "With the Fermi level at the valence-band top, the formation energy is 6.44 eV at a charge of −2 and 8.31 eV at −3. By these runs those charges are never stable, and in a larger cell the defect may not keep them.", "The chemical potentials rest on energies at 0 K in r²SCAN+rVV10, by our DFT code, of the elements, the host and any competing phases, each relaxed within its symmetry and searched for lower magnetic states in small cells. Those phases were picked from lists of known and predicted crystals by earlier calculations and learned potentials' estimates, so one may have been missed. Unmeasured cells that seem to be only the host with a little of the guest weren't counted."], "on HSE06": ["Our DFT code then relaxed the perfect cell and eight of the defect's structures in HSE06, on the same lattice but without dispersion forces. The perfect cell's atoms moved by up to 0.01 Å, which gained 0.00 eV, and the defect's structures were given the same moves beforehand. The valence-band top and the gap of 1.42 eV are HSE06's by our DFT code for the crystal's own cell, whose atoms were relaxed likewise, but on a k-mesh and with its symmetry kept. That hardly changed the gap.", "At each structure's end our DFT code searched for a lower electronic state, with the net spin free. The atoms were held in that search, so it can miss a state that is lower only once they have moved. For the states that count it found none more than 0.03 eV lower.", "With r²SCAN+rVV10, VASP also relaxed the states that are stable or nearly so in a larger supercell, of 96 atoms whose images lie 14.8 Å apart, and corrected them likewise. That changed their energies by +0.25 eV at +3, +0.02 eV at +2, 0.00 eV at +1, +0.02 eV at 0 and +0.03 eV at −1. In that cell they and the perfect crystal were last relaxed with four k-points in place of one, which by itself changed their energies by up to 0.16 eV, except that a state with a trapped or a widely spread carrier kept one, and takes that change from a state without it. HSE06 wasn't run in that cell, and its energies at those charges are given the same changes. A still larger cell might move a level by up to as much again, either way. Any other charge takes the change of the nearest one that was repeated without a trapped carrier. Where its own hole is spread and not trapped, that state takes the change of the one without it.", "As the Fermi level rises through the gap, the defect's charge goes from +3 to +1, then −1. (+3/+1) lies 0.18 eV above the valence-band top and 1.24 eV below the conduction-band bottom. It takes more than one electron at once (negative U), and there the charge +2 lies 0.21 eV higher. (+1/−1) lies 0.59 eV above the valence-band top and 0.84 eV below the conduction-band bottom. It takes more than one electron at once, but there the charge 0 lies 0.06 eV higher, so near that a negative U isn't shown.", "Counting from the valence-band top, the study from r²SCAN+rVV10's energies, in the same gap, has (+3/+1) at 0.29 eV; (+1/−1) at 0.61 eV.", "At a charge of −1, it has 3 Al at 2.31 to 2.44 Å and 1 As at 2.36 Å, and one As atom has moved 1.3 Å away from it. At a charge of +1, it has 1 Al at 2.26 Å and 2 Sb at 2.54 Å. At a charge of +3, it has 4 Al at 2.44 to 2.50 Å, and one Sb atom has moved 3.2 Å away from it, and two Sb have formed a bond of 2.91 Å.", "The defect's own relaxation in HSE06 gained 0.01 eV at +3, 0.01 eV at +2, 0.02 eV at +1, 0.00 eV at 0, 0.00 eV at −1, 0.00 eV at −2 and 0.00 eV at −3.", "The following capture's numbers are only for information, and aren't settled, since one of its two states isn't counted as stable. At a charge of +1 the defect can capture an electron from the conduction-band bottom, which frees 0.78 eV. The atoms then rearrange, by 18.7 amu^½ Å in mass-weighted distance, and give 0.83 eV to phonons, which is more than that, so it gives off no light. Of that relaxation, 0.02 eV is the correction for the cell's size, mostly for the ions' polarisation beyond it. The motion and its forces are only those within the cell. An atom moves by 1.5 Å or more, even to the nearest copy of the final structure. Any error in HSE06's gap passes into these energies. So this capture's relaxation probably includes a step from one well to another, which one pair of parabolas doesn't describe, and no phonon energy, Huang–Rhys factor, barrier or width is given. This capture is at the level (+1/0), 0.65 eV above the valence-band top and 0.78 eV below the conduction-band bottom. That isn't among the levels above, since the state at a charge of 0 misses being stable by 0.06 eV where it comes nearest. In that state, with one unpaired electron and 53% of the atoms' spin on one As and one P, it has 1 As at 2.28 Å and 3 Al at 2.36 to 2.49 Å, and one As atom has moved 1.4 Å away from it.", "That near the valence-band top, and at so high a charge, (+3/+1) may not lie in the gap at all, given the error of the correction for the cell's size. The search stops at a charge of +3, though the defect may have more electrons to lose. So a level may be missing where the Fermi level is low."], "on DD-RSH-CAM": ["Our DFT code then relaxed the perfect cell and eight of the defect's structures in DD-RSH-CAM, on the same lattice but without dispersion forces. The perfect cell's atoms hardly moved. The valence-band top and the gap of 1.47 eV are DD-RSH-CAM's by our DFT code for the crystal's own cell, whose atoms were relaxed likewise, but on a k-mesh and with its symmetry kept. That hardly changed the gap. DD-RSH-CAM's share of exact exchange falls from 100% at short range to 10% at long range, which is the inverse of the crystal's electronic permittivity, and is half way between at 0.4 Å.", "At each structure's end our DFT code searched for a lower electronic state, with the net spin free. The atoms were held in that search, so it can miss a state that is lower only once they have moved. For the states that count it found none more than 0.03 eV lower.", "With r²SCAN+rVV10, VASP also relaxed the states that are stable or nearly so in a larger supercell, of 96 atoms whose images lie 14.8 Å apart, and corrected them likewise. That changed their energies by +0.25 eV at +3, +0.02 eV at +2, 0.00 eV at +1, +0.02 eV at 0 and +0.03 eV at −1. In that cell they and the perfect crystal were last relaxed with four k-points in place of one, which by itself changed their energies by up to 0.16 eV, except that a state with a trapped or a widely spread carrier kept one, and takes that change from a state without it. DD-RSH-CAM wasn't run in that cell, and its energies at those charges are given the same changes. A still larger cell might move a level by up to as much again, either way. Any other charge takes the change of the nearest one that was repeated without a trapped carrier. Where its own hole is spread and not trapped, that state takes the change of the one without it.", "As the Fermi level rises through the gap, the defect's charge goes from +3 to +1, then −1. (+3/+1) lies 0.26 eV above the valence-band top and 1.21 eV below the conduction-band bottom. It takes more than one electron at once (negative U), and there the charge +2 lies 0.18 eV higher. (+1/−1) lies 0.63 eV above the valence-band top and 0.85 eV below the conduction-band bottom. It takes more than one electron at once, but there the charge 0 lies 0.07 eV higher, so near that a negative U isn't shown.", "Counting from the valence-band top, the study from r²SCAN+rVV10's energies, in HSE06's gap of 1.4 eV, has (+3/+1) at 0.29 eV; (+1/−1) at 0.61 eV. That puts (+3/+1) 1.13 eV and (+1/−1) 0.81 eV below HSE06's conduction-band bottom.", "At a charge of −1, it has 3 Al at 2.31 to 2.44 Å and 1 As at 2.36 Å, and one As atom has moved 1.3 Å away from it. At a charge of +1, it has 1 Al at 2.26 Å and 2 Sb at 2.54 Å. At a charge of +3, it has 4 Al at 2.44 to 2.50 Å, and one Sb atom has moved 3.2 Å away from it, and two Sb have formed a bond of 2.92 Å.", "The defect's own relaxation in DD-RSH-CAM gained 0.00 eV at +3, 0.00 eV at +2, 0.01 eV at +1, 0.00 eV at 0, 0.00 eV at −1, 0.00 eV at −2 and 0.00 eV at −3.", "The following capture's numbers are only for information, and aren't settled, since one of its two states isn't counted as stable. At a charge of +1 the defect can capture an electron from the conduction-band bottom, which frees 0.78 eV. The atoms then rearrange, by 18.6 amu^½ Å in mass-weighted distance, and give 0.79 eV to phonons, which is more than that, so it gives off no light. Of that relaxation, 0.02 eV is the correction for the cell's size, mostly for the ions' polarisation beyond it. The motion and its forces are only those within the cell. An atom moves by 1.5 Å or more, even to the nearest copy of the final structure. Any error in DD-RSH-CAM's gap passes into these energies. So this capture's relaxation probably includes a step from one well to another, which one pair of parabolas doesn't describe, and no phonon energy, Huang–Rhys factor, barrier or width is given. This capture is at the level (+1/0), 0.69 eV above the valence-band top and 0.78 eV below the conduction-band bottom. That isn't among the levels above, since the state at a charge of 0 misses being stable by 0.07 eV where it comes nearest. In that state, with one unpaired electron and 52% of the atoms' spin on one As and one P, it has 1 As at 2.29 Å and 3 Al at 2.35 to 2.49 Å, and one As atom has moved 1.4 Å away from it.", "That near the valence-band top, and at so high a charge, (+3/+1) may not lie in the gap at all, given the error of the correction for the cell's size. The search stops at a charge of +3, though the defect may have more electrons to lose. So a level may be missing where the Fermi level is low."]}, "run_times": ["HSE06 single point, with a search for lower states, in our DFT code, 2 runs (48 to 49 atoms): 87 to 254 s each on 8 vCPUs (AMD EPYC, Intel Xeon).", "HSE06 relaxation, with a search for lower states, in our DFT code (48 atoms): 15 s on one H200.", "HSE06 band edges of the host in our DFT code (8 atoms): 7 s on 16 vCPUs (AMD EPYC).", "HSE06 relaxation of the host's own cell in our DFT code (8 atoms): 12 s on 8 vCPUs (Intel Xeon).", "HSE06 band edges of the host in our DFT code (8 atoms): 7 s on 8 vCPUs (AMD EPYC).", "HSE06 relaxation, with a search for lower states, in our DFT code, 9 runs (49 atoms): 153 to 661 s each on 8 vCPUs (AMD EPYC, Intel Xeon).", "DD-RSH-CAM single point, with a search for lower states, in our DFT code, 2 runs (48 to 49 atoms): 124 to 736 s each on 8 vCPUs (AMD EPYC, Intel Xeon).", "DD-RSH-CAM relaxation, with a search for lower states, in our DFT code, 10 runs (48 to 49 atoms): 78 to 694 s each on 8 vCPUs (AMD EPYC, Intel Xeon).", "DD-RSH-CAM band edges of the host in our DFT code (8 atoms): 8 s on 16 vCPUs (AMD EPYC).", "DD-RSH-CAM relaxation of the host's own cell in our DFT code (8 atoms): 22 s on 8 vCPUs (Intel Xeon).", "DD-RSH-CAM band edges of the host in our DFT code (8 atoms): 44 s on 8 vCPUs (Intel Xeon).", "HSE06 single point of a reference in our DFT code (4 atoms): 9 s on 8 vCPUs (AMD EPYC).", "r²SCAN+rVV10 single point, with a search for lower states, in our DFT code, 4 runs (48 to 49 atoms): 56 to 109 s each on 8 vCPUs (Intel Xeon).", "r²SCAN+rVV10 single point of a reference in our DFT code (4 atoms): 6 s on 8 vCPUs (Intel Xeon).", "G₀W₀ of the host in our DFT code (8 atoms): 25 s on 16 vCPUs (Intel Xeon).", "G₀W₀ of a doped supercell in our DFT code, 3 runs (49 atoms): 60 to 120 s each on 16 vCPUs (AMD EPYC, Intel Xeon)."]}